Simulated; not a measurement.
{"formula": "Mg3(PO4)2", "space_group": "P2_1/c", "property": "relaxed structure and ground state", "method": {"name": "PBEsol", "program": "dft", "in_general": "The crystal is relaxed with density functional theory in a plane-wave PAW code, using PBEsol, a GGA functional, with spin. DFT starts from a learned potential's guess (PET-MAD or PET-OMat) where that lies near the starting structure, and from the starting structure too where the guess goes far. A few collinear magnetic orders are tried wherever a moment survives, and the relaxation keeps the starting symmetry unless such an order lowers it. All this is at 0 K, for perfectly ordered crystals, without zero-point energy, spin–orbit coupling, a Hubbard U or long-range dispersion forces."}, "structure": {"cell": {"a": 5.094, "b": 8.252, "c": 8.873, "beta": 120.85}, "sites": [["Mg", "2a", 0, 0, 0], ["Mg", "4e", 0.0135, 0.1439, 0.6084], ["P", "4e", 0.3344, 0.695, 0.2999], ["O", "4e", 0.1806, 0.6356, 0.7381], ["O", "4e", 0.1908, 0.5748, 0.1438], ["O", "4e", 0.257, 0.6451, 0.4406], ["O", "4e", 0.318, 0.1983, 0.1237]], "relaxed_in": "PBEsol", "starting_structure": "a measured one from the Crystallography Open Database", "before_relaxation": {"space_group": "P2_1/c", "cell": {"a": 5.071, "b": 8.282, "c": 8.832, "beta": 120.93}, "sites": [["Mg", "2a", 0, 0, 0], ["Mg", "4e", 0.0175, 0.1432, 0.6095], ["P", "4e", 0.3359, 0.6946, 0.3004], ["O", "4e", 0.1878, 0.6371, 0.7408], ["O", "4e", 0.1914, 0.5759, 0.1455], ["O", "4e", 0.2599, 0.6446, 0.4411], ["O", "4e", 0.3226, 0.1995, 0.1262]]}}, "values": {"volume_Å3_per_atom": 12.32, "density_g_per_cm3": 2.73, "formation_energy_eV_per_atom": -2.689, "band_gap_eV": 5.16, "least_direct_gap_eV": 5.19, "magnetic_order": "none"}, "measured": ["Measured at 296 K: a = 5.071 Å, b = 8.282 Å, c = 8.832 Å and β = 120.93° (Hong et al., Acta Crystallographica C, 2010; COD 2017953). The relaxed volume is 0.6% larger. In the measured cell, the relaxed fractional coordinates put every atom within 0.04 Å of its measured place."], "notes_on_the_results": {"notes": ["Relaxed Mg₃(PO₄)₂: space group P2_1/c, 26 atoms in the primitive cell, 12.32 Å³ per atom, 2.73 g/cm³", "Neighbours: Mg1 has 6 O (2 at 2.03, 2 at 2.14 and 2 at 2.16 Å) [MgO₆ octahedron, angles 81 to 99°]. Mg2 has 5 O at 1.97 to 2.12 Å. P has 4 O (1 at 1.54, 2 at 1.55 and 1 at 1.56 Å). O1, O2, O3 and O4 have 1 P at 1.54 to 1.56 Å and 2 Mg at 1.97 to 2.16 Å. The shortest Mg–Mg distance is 3.01 Å.", "Formation energy: −2.689 eV per atom, from hcp Mg (space group P6_3/mmc), black P (space group Cmce; measured enthalpies usually start from red P or else from white P, which lies higher) and O₂ molecules.", "Magnetism: no moments survive from a start with parallel spins.", "Band gap (PBEsol): 5.16 eV, indirect, from a point near k = (0, 0, 0.33) to Γ. At their nearest, the two edges' k-points lie 0.27 Å⁻¹ apart. The least direct gap is 5.19 eV, at Γ. Here k is in the reciprocal axes of the conventional cell."]}, "run_times": {"this_calculation": ["PBEsol single point (26 atoms, 36 k-points, spin-polarised): 20 s on 4 vCPUs (AMD EPYC).", "PBEsol single point (26 atoms, 144 k-points): 9 s on 16 vCPUs (AMD EPYC).", "PBEsol relaxation (26 atoms, 36 k-points, 5 steps): 8 s on 16 vCPUs (AMD EPYC).", "PBEsol single point with band energies (26 atoms, 36 k-points, bands at 86 k-points): 6 s on 16 vCPUs (AMD EPYC).", "PBEsol single point with band energies (26 atoms, 36 k-points, bands at 21 k-points): 9 s on 4 vCPUs (AMD EPYC).", "Together these used 8.1 vCPU-minutes."]}}